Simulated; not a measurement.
{"formula": "Rb2ZnH4", "space_group": "Pnma", "property": "point defect", "of": {"defect": "interstitial Rb"}, "method": {"name": "r²SCAN supercell at one k-point, searched from several starting structures in PBEsol, corrected for its size, and set against HSE06's band edges", "program": "VASP 6.6.1, with our DFT code for the band edges and the permittivity, and pydefect 0.10.1 for the correction"}, "notes": ["Charges from +1 to −1 were calculated, in a supercell of 56 atoms whose images lie 10.1 Å apart. There, at one mean-value k-point, away from Γ, VASP relaxed seven defect structures with PBEsol, and then, with r²SCAN, the best at each charge that the defect held. A relaxation stops, often at its first step in the second functional, once it is predicted to gain under 4 meV more in the first or 8 meV in the second, and that gain is counted. One that runs out of steps may have up to 50 meV left. The size correction (after Kumagai and Oba) uses a static permittivity of 6.5 to 7.2 by axis.", "Only its likeliest places were calculated, so a lower one may have been missed. Only the nearest neighbours are listed, so longer bonds may be left out. HSE06 often makes so wide a gap too narrow, by a few tenths of an eV or, in the widest, by over 2 eV, so levels may lie further from one edge or both than is given, and one just inside the true gap may be missed. The edges' error also passes into the formation energies of charged states, and of those with a shallow or localised carrier.", "The remaining notes are on the crystal's structure and ground state.", "The gap in r²SCAN is typically 20 to 30% too narrow, by our tests."], "caution": "Some of these results are doubtful; see the notes after them.", "structure": {"cell": {"a": 8.142, "b": 5.997, "c": 10.55}, "sites": [["Rb", "4c", 0.0172, 0.25, 0.185], ["Rb", "4c", 0.3407, 0.25, 0.9045], ["Zn", "4c", 0.2578, 0.25, 0.5825], ["H", "4c", 0.1949, 0.25, 0.4337], ["H", "4c", 0.459, 0.25, 0.5937], ["H", "8d", 0.1835, 0.0261, 0.652]], "relaxed_in": "r²SCAN", "starting_structure": "a calculated one from the Materials Project"}, "values": {"host_band_gap_eV": 5.19, "stable_charges": [1], "further_charges_may_be_stable": true, "transition_levels": [], "formation_energy_with_fermi_level_at_valence_band_top_eV": {"+1": -1.24}, "formation_energy_with_fermi_level_in_mid_gap_eV": 1.35, "growth_for_these_energies": {"chemical_potentials_from_elements_at_0_K_eV": {"Rb": 0.0}, "in_equilibrium_with": ["elemental Rb", "solid RbZn₁₃ from the Materials Project"]}}, "ground_state": {"method": "r²SCAN", "program": "our DFT code", "energy_above_hull_meV_per_atom": 0, "magnetic_order": "none"}, "notes_on_the_results": {"notes": ["Aligned by the mean electrostatic potential, HSE06's valence-band top lies 0.47 eV below r²SCAN's, and its conduction-band bottom 0.14 eV above r²SCAN's, whose gap is 4.58 eV with the supercell's settings. Unless it is said below, a deep level stays put while those edges move, so its depth changes by that edge's shift.", "At a charge of −1 the electron has a wide orbital made of the band's own states, so that electron's energy is counted from the conduction-band bottom, and moves with it from r²SCAN to HSE06.", "At a charge of +1, it has 5 H at 2.56 to 2.86 Å, 1 Rb at 3.06 Å and 1 Zn at 3.10 Å, and one Rb atom has moved 0.9 Å away from it. At a charge of −1, it has 7 H at 2.59 to 2.96 Å, 1 Zn at 2.97 Å and 1 Rb at 3.00 Å, and one Rb atom has moved 1.6 Å away from it.", "By these energies the crystal can't form from H₂ at 1000 K and 1 bar (−0.71 eV for H), so the growth that needs the least of that gas is taken, whether or not it is the best.", "At a charge of −1 at least one starting structure didn't settle, or rearranged the whole cell, and is left out. At a charge of −1 the defect has more electrons than its kind usually holds. The extra electrons may be trapped on the host's atoms beside it, and no run shows whether they would be lower if trapped far away.", "A charge more negative than 0 would be unusual for this defect, and isn't counted. Whether a charge more negative than +1 is stable isn't known, since that turns on an energy that this method can't give.", "These numbers aren't settled, and are only for information. With the Fermi level at the valence-band top, the formation energy came out at 8.76 eV at a charge of −1. Counted from the valence-band top, the runs put the level (+1/−1) at 5.00 eV.", "With the Fermi level less than 1.24 eV above the valence-band top its energy is below zero, so it would form until it had pushed the Fermi level back."], "on_the_method": {"known_error": "This sort of defect wasn't checked systematically, but donors' levels deeper than 0.1 eV were 0.4 eV from measured ones on average, and anion vacancies' 0.6 eV; formation energies were 0.5 eV off for Schottky and Frenkel pairs, nearly all in halides, and a like calculation of neutral oxygen vacancies was 0.8 eV off."}}, "run_times": {"this_property": ["Our DFT code, r²SCAN single point (28 atoms, 24 k-points): 13 s on 4 vCPUs (AMD EPYC).", "Our DFT code, HSE06 single point with band energies (28 atoms, 18 k-points, bands at 4 k-points): 2.6 min on 16 vCPUs (AMD EPYC).", "Our DFT code, r²SCAN single point with band energies (28 atoms, 54 k-points, bands at 4 k-points): 7 s on 16 vCPUs (AMD EPYC).", "Our DFT code, r²SCAN DFPT Γ-point phonons, permittivity and Born charges with their ground state (28 atoms, 24 k-points, further k-points of its own for the field's response): 58 s on 16 vCPUs (AMD EPYC).", "pydefect, finite-size charge corrections, 7 runs: 2 s each on 4 vCPUs, summing to 14 s.", "Its runs, timed or not, include those on the perfect crystal, and any on an element, but not those behind its hull of competing phases."]}}